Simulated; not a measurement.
{"formula": "Cs2Pt(CN)4Cl2", "space_group": "C2/c", "property": "Bader charges", "method": {"name": "r²SCAN, with Bader's analysis of the density", "program": "our DFT code", "known_error": "In our tests on over 100 crystals, our DFT code's and VASP's mean charges of an element differed by 0.01 e in the median, and by about 0.3 e at most, in perchlorates, where our DFT code's match a calculation with all the electrons."}, "notes": ["A Bader charge is not an oxidation state: in a salt it's usually smaller, and in an alloy it also counts how the atoms share the space.", "Our own script averages the atoms' charges, and gives any maximum of the density on a bond between two like atoms of a non-metal or metalloid to those atoms.", "The values leave out spin–orbit coupling.", "The remaining notes are on the crystal's structure and ground state.", "In our tests on compounds of Rh, Ir, Pd, Pt or Au with oxygen or a halogen, the gap in r²SCAN was typically 30 to 50% narrower than HSE06's, which may itself be too wide."], "values": {"mean_charges_e": {"Cs": 0.91, "Pt": 1.07, "C": 0.87, "N": -1.38, "Cl": -0.43}, "mean_basin_volumes_Å3": {"Cs": 40.0, "Pt": 14.3, "C": 10.9, "N": 23.8, "Cl": 33.1}}, "structure": {"cell": {"a": 18.145, "b": 7.351, "c": 12.287, "beta": 132.38}, "sites": [["Cs", "8f", 0.176, 0.4966, 0.04], ["Pt", "4a", 0, 0, 0], ["C", "8f", 0.0627, 0.1794, 0.6645], ["C", "8f", 0.1208, 0.0233, 0.5251], ["N", "8f", 0.1011, 0.2851, 0.7586], ["N", "8f", 0.1918, 0.0437, 0.5437], ["Cl", "8f", 0.0758, 0.244, 0.1688]], "relaxed_in": "r²SCAN", "starting_structure": "a calculated one from the Open Quantum Materials Database"}, "ground_state": {"method": "r²SCAN", "program": "our DFT code", "energy_above_hull_meV_per_atom": 345, "magnetic_order": "none"}, "run_times": {"this_property": ["Our DFT code, r²SCAN single point with Bader charges (26 atoms, 60 k-points): 15 s on 16 vCPUs (AMD EPYC)."]}}